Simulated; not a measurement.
{"formula": "Mg4SnGe", "space_group": "P4/mmm", "property": "refractive index and optical absorption", "method": {"name": "r²SCAN by independent particles, moved to HSE06's gap, without excitons, local fields, phonons or spin–orbit coupling", "program": "dft", "known_error": "In our test on PbTe, whose gap spin–orbit coupling nearly closes, this method falsely made it a solar cell of 28% efficiency."}, "notes": ["The remaining notes are on the crystal's structure and ground state.", "The ground state's two gaps alone don't show whether spin–orbit coupling has inverted the bands.", "With spin–orbit coupling a gap in r²SCAN is usually too narrow, unless the bands are inverted, so it needn't be nearer the real one than the gap without."], "caution": "Some of these results are doubtful; see the notes after them.", "values": {"refractive_index_at_long_wavelengths": 3.85, "electronic_permittivity": 14.8, "refractive_index_at_589_nm": 5.15, "refractive_index_at_589_nm_by_polarisation": {"across c": 5.18, "along c": 5.09}, "birefringence_at_long_wavelengths": 0.089, "birefringence_at_589_nm": 0.088, "abbe_number": null, "onset_of_direct_absorption_at_1_per_μm_eV": 1.59, "onset_above_band_gap_eV": 1.3, "onset_of_direct_absorption_at_10_per_μm_eV": 2.14, "direct_absorption_at_589_nm_per_μm": 9.7, "efficiency_of_an_ideal_solar_cell_0.5_μm_thick_by_direct_absorption_percent": 2.6}, "structure": {"cell": {"a": 4.637, "c": 6.594}, "sites": [["Mg", "4i", 0, 0.5, 0.2598], ["Sn", "1a", 0, 0, 0], ["Ge", "1d", 0.5, 0.5, 0.5]], "relaxed_in": "r²SCAN", "starting_structure": "a calculated one from the Alexandria database"}, "ground_state": {"method": "r²SCAN", "program": "dft", "energy_above_hull_meV_per_atom": 17, "magnetic_order": "none"}, "notes_on_the_results": {"notes": ["Spin–orbit coupling takes much of HSE06's gap, so this spectrum, which lacks it, may be far from the real one.", "Every transition is moved up by 0.07 eV, which makes the least direct gap 0.29 eV, as in HSE06. That is also its band gap.", "The transition across r²SCAN's least direct gap, at Γ, is weak: its Kane energy 2|p|²/m is 0.40 eV, as a mean over polarisations (0.59 across c and 0.00 along c). That is summed over the 2 transitions within about 0.03 eV of the lowest. The first transition at that point whose mean Kane energy is 1 eV or more lies 1.73 eV higher.", "Direct absorption that is under 1 per μm, but can still matter in a thick piece, begins at the least direct gap of 0.29 eV.", "Some polarisation reaches 1 per μm at 1.37 eV, and at 1.66 eV all of them do, a spread of 0.29 eV. By axis, it is first reached at 1.66 eV across c and 1.37 eV along c.", "Up to 7 eV, the mean ε₂, smoothed by 0.1 eV, has peaks of 0.62 at 0.5 eV and 59 at 2.9 eV.", "Light of 589 nm lies above the direct gap, so the index there is the real part of a complex one, which we haven't tested and which can change fast with the wavelength. The mean index rises by 1.3554 from 656 to 486 nm, for an Abbe number of 3.1, which doesn't count, since the crystal absorbs at or near those wavelengths.", "Sunlight (AM1.5G) offers 69.0 mA/cm² above the band gap of 0.29 eV, of which a film 500 nm thick on a mirror, with no reflection at its front, absorbs 42.7. With only the radiative loss of a perfect absorber with that gap, a film's efficiency would be 2.6%.", "Spin–orbit coupling, which is left out, narrows the least direct gap by 0.12 eV, and may move the onsets by as much. A solar cell's efficiency could be far from this one.", "Spin–orbit coupling may invert these bands, which would make this spectrum's edge false.", "The onsets share the error of HSE06's gap. In our tests on 27 semiconductors to which it gave under 1 eV, HSE06 missed the measured gap by 0.2 eV on average.", "The remaining notes are on the crystal's structure and ground state.", "In r²SCAN, a gap as narrow as this crystal's is often half the real one, or less."]}, "run_times": {"this_property": ["HSE06 single point with band energies, 4 runs (6 atoms, 108 k-points): from 10 s (bands at 1 k-point) to 13 s (bands at 3 k-points) on 16 vCPUs (AMD EPYC), summing to 46 s.", "r²SCAN single point with independent-particle optics (6 atoms, 216 k-points, 61 bands, k·p interpolation between the k-points): 42 s on 4 vCPUs (AMD EPYC).", "r²SCAN single point with independent-particle optics (6 atoms, 216 k-points, 1 k-point for the optics, 9 empty bands): 8 s on 4 vCPUs (AMD EPYC).", "Together these used 16 vCPU-minutes."]}}